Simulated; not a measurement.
{"formula": "Cu2ZnSiS4", "space_group": "Pmn2_1", "property": "point defect", "of": {"defect": "N on S's site", "site": ["S", "2a", 0, 0.6804, 0.3405]}, "method": {"name": "DD-RSH-CAM supercell at one k-point, with the atoms held where r²SCAN left them after a search in PBEsol, and corrected for its size", "program": "VASP 6.6.1, with our DFT code for the band gap and the permittivities, and pydefect 0.10.1 for the correction", "known_error": "Four deep acceptors' levels were 0.4 to 1.2 eV deeper than measured."}, "notes": ["Only the nearest neighbours are listed, so longer bonds may be left out.", "The remaining notes are on the crystal's structure and ground state.", "r²SCAN puts Cu's and Ag's filled d levels too high, so such a compound's gap is typically 0.6 to 1.1 eV too narrow, and can close."], "caution": "Some of these results are doubtful; see the notes after them.", "values": {"host_band_gap_eV": 3.3, "stable_charges": [0, -1], "further_charges_may_be_stable": true, "transition_levels": [{"charges": "0/-1", "above_valence_band_eV": 1.36, "below_conduction_band_eV": 1.94}]}, "structure": {"cell": {"a": 7.311, "b": 6.41, "c": 6.116}, "sites": [["Cu", "4b", 0.248, 0.1717, 0], ["Zn", "2a", 0, 0.3483, 0.4908], ["Si", "2a", 0, 0.6702, 0.9897], ["S", "2a", 0, 0.3553, 0.8738], ["S", "2a", 0, 0.6804, 0.3405], ["S", "4b", 0.2371, 0.8341, 0.8712]], "relaxed_in": "r²SCAN", "starting_structure": "a measured one from the Crystallography Open Database"}, "ground_state": {"method": "r²SCAN", "program": "our DFT code", "energy_above_hull_meV_per_atom": 0, "magnetic_order": "none"}, "notes_on_the_results": {"notes": ["Charges from +1 to −1 were calculated, in a supercell of 64 atoms whose images lie 11.5 Å apart. There, at one mean-value k-point, away from Γ, VASP relaxed ten defect structures with PBEsol, and then, with r²SCAN, the best at each charge that the defect held. A relaxation stops, often at its first step in the second functional, once it is predicted to gain under 4 meV more in the first or 8 meV in the second, and that gain is counted. One that runs out of steps may have up to 50 meV left. The size correction (after Kumagai and Oba) uses a static permittivity of 8.2 to 9.2 by axis. Of three sites it is on the one that is lowest at a charge of −1, by 0.01 and 0.12 eV in PBEsol. Its other charges were started only there, and on another site its levels may differ.", "VASP then ran DD-RSH-CAM on three of the defect's structures and on the perfect cell, with the atoms held. Those are the states that were stable in r²SCAN or might become so, and the hybrid hasn't tested any other charge. The valence-band top is the perfect cell's highest level, moved by r²SCAN's step from its k-point to the true top, and the gap of 3.3 eV is DD-RSH-CAM's by our DFT code. DD-RSH-CAM's share of exact exchange falls from 100% at short range to 15% at long range, which is the inverse of the crystal's electronic permittivity, and is half way between at 0.4 Å. In our tests DD-RSH-CAM gives Cu₂O its measured gap, but makes those of CuCl, CuBr and CuI 0.5 to 0.8 eV too wide.", "As the Fermi level rises through the gap, the defect's charge goes from 0 to −1. (0/−1) lies 1.36 eV above the valence-band top and 1.94 eV below the conduction-band bottom. No positive state was found to be stable in the gap (but no starting structure put a second hole into the first one's distortion).", "Counting from the valence-band top, the study from r²SCAN's energies, in HSE06's gap of 2.7 eV, has (0/−1) at 0.70 eV. That puts (0/−1) 1.97 eV below HSE06's conduction-band bottom. That study's energy at a charge of 0 isn't plain r²SCAN's, whose self-interaction tends to spread a carrier. The trapped hole's energy is taken from its orbital, as calculated in the same structure without that carrier.", "At a charge of −1, it has 1 Si at 1.68 Å, 1 Zn at 1.96 Å and 2 Cu at 2.01 Å, where S had 1 Si at 2.15 Å, 2 Cu at 2.29 Å and 1 Zn at 2.32 Å. At a charge of 0, with one unpaired electron and 78% of the atoms' spin on one Cu, it has 1 Si at 1.71 Å, 2 Cu at 1.95 Å and 1 Zn at 2.00 Å, where S had 1 Si at 2.15 Å, 2 Cu at 2.29 Å and 1 Zn at 2.32 Å, and lies 0.3 Å off the site.", "At a charge of 0, DD-RSH-CAM leaves a force of 1.2 eV/Å, net of any in the perfect cell, on an atom, so that state might gain up to some tenths of an eV by relaxing. With self-interaction taken out, the study in r²SCAN traps a hole 0.70 eV from the valence-band top, at a charge of 0. Methods can differ by half an eV or more on such a carrier, even on one structure.", "Another form of this crystal is 2 meV per atom lower, so this one may be unstable to a distortion that this supercell can't hold."]}, "run_times": {"this_property": ["Our DFT code, r²SCAN DFPT permittivity and Born charges with their ground state (16 atoms, 54 k-points, 54-point k-mesh for the density and further k-points of its own for the field's response): 36 s on 16 vCPUs (AMD EPYC).", "Our DFT code, RPA@r²SCAN dielectric matrix at one q-point with its ground state (16 atoms, 2 k-points, 1,196 empty bands, 150 eV screening cutoff): 24 s on 16 vCPUs (AMD EPYC).", "Our DFT code, DD-RSH-CAM single point (16 atoms, 36 k-points): 79 s on 16 vCPUs (AMD EPYC).", "Our DFT code, DD-RSH-CAM's screened stand-in single point with band energies (16 atoms, 36 k-points, bands at 1 k-point): 86 s on 16 vCPUs (AMD EPYC).", "Our DFT code, r²SCAN single point (16 atoms, 36 k-points): 14 s on 4 vCPUs (AMD EPYC).", "Our DFT code, HSE06 single point with band energies (16 atoms, 36 k-points, bands at 1 k-point): 91 s on 16 vCPUs (AMD EPYC).", "Our DFT code, r²SCAN single point with band energies (16 atoms, 64 k-points, bands at 4 k-points): 20 s on 4 vCPUs (AMD EPYC).", "Our DFT code, r²SCAN DFPT Γ-point phonons, permittivity and Born charges with their ground state (16 atoms, 54 k-points, 54-point k-mesh for the density and further k-points of its own for the field's response): 68 s on 16 vCPUs (AMD EPYC).", "pydefect, finite-size charge corrections, 14 runs: 2 to 3 s each on 4 vCPUs, summing to 33 s.", "Its runs, timed or not, include those on the perfect crystal, and the semilocal search for the defect's structures."]}}